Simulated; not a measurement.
{"formula": "CuPuF6", "space_group": "P-1", "property": "Bader charges", "method": {"name": "r²SCAN+U (U = 1 eV on Pu), with Bader's analysis of the density", "program": "our DFT code", "known_error": "In our tests on over 100 crystals, our DFT code's and VASP's mean charges of an element differed by 0.01 e in the median, and by about 0.3 e at most, in perchlorates, where our DFT code's match a calculation with all the electrons."}, "notes": ["A Bader charge is not an oxidation state: in a salt it's usually smaller, and in an alloy it also counts how the atoms share the space.", "Our own script averages the atoms' charges, and gives any maximum of the density on a bond between two like atoms of a non-metal or metalloid to those atoms.", "The values leave out spin–orbit coupling.", "The remaining notes are on the crystal's structure and ground state.", "An order of f orbitals can distort a crystal far more here than it really does.", "r²SCAN+U can choose the wrong magnetic order, or give one to a crystal that really has none."], "caution": "The crystal's structure or ground state is in some doubt; see the notes after the results.", "structure": {"cell": {"a": 5.186, "b": 5.321, "c": 5.585, "alpha": 65.83, "beta": 65.51, "gamma": 61.39}, "sites": [["Cu", "1a", 0, 0, 0], ["Pu", "1h", 0.5, 0.5, 0.5], ["F", "2i", 0.1008, 0.4068, 0.7431], ["F", "2i", 0.2311, 0.898, 0.2412], ["F", "2i", 0.3586, 0.7821, 0.7654]], "relaxed_in": "r²SCAN+U (U = 1 eV on Pu)", "starting_structure": "a calculated one from the Open Quantum Materials Database"}, "values": {"mean_charges_e": {"Cu": 1.47, "Pu": 2.78, "F": -0.71}, "mean_basin_volumes_Å3": {"Cu": 8.8, "Pu": 16.5, "F": 15.5}}, "ground_state": {"method": "r²SCAN+U", "program": "our DFT code", "energy_above_hull_meV_per_atom": 77, "magnetic_order": "antiferromagnetic", "kind_of_order_is_decided_in_this_method": false}, "notes_on_the_results": {"notes": ["The remaining notes are on the crystal's structure and ground state.", "The crystal's relaxation began in space group R-3 with 8 atoms in the primitive cell, and didn't keep that symmetry.", "Started from a learned potential's guess instead, DFT relaxes the crystal into another form, with space group P-1 and 14.74 Å³ per atom, which is 3 meV per atom lower.", "The ground state's moments on plutonium are the spins alone, without the orbital moments that spin–orbit coupling brings. The real moments on plutonium, and their order, may be quite different, or they may vanish.", "The crystal has moments on Cu, which has no U, and in our tests on such compounds the gap in r²SCAN+U was typically a third of HSE06's."]}, "run_times": {"this_property": ["Our DFT code, r²SCAN+U single point with Bader charges (16 atoms, 196 k-points, spin-polarised): 2.9 min on 16 vCPUs (Intel Xeon)."]}}